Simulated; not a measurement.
{"reaction": "La(NH2)3 → La(NH2)2 + NH2", "what": "Loss of NH2 from triamidolanthanum as a radical, in the gas", "ligands": {"NH2": "amido"}, "about": "Each species is calculated as one uncharged molecule in vacuum, in its lowest form found, whatever its form in a real solid, liquid or vapour. Molecules are chosen to fill series, and some have never been made.", "series": ["Loss of NH2 from M(NH2)3 as a radical, in the gas", "Loss of X from LaX3 as a radical, in the gas", "Loss of NH2 from La(NH2)Z2 as a radical, in the gas"], "method": {"program": "The DFT code, in Gaussian basis sets, with all electrons and scalar relativity (X2C).", "structures": "Shapes, conformers and spins were searched with the learned potential OrbMol-v2. The lowest few of each spin were then relaxed in PBE0-D3(BJ), which also gave the harmonic vibrations. That used x2c-TZVPPall on C and H, and the energies' basis on other atoms.", "energies": "Single points on those structures, each with a search for lower electronic states, in x2c-TZVPPall (quadruple zeta from K on) with added diffuse functions, and with no counterpoise correction. Open shells are unrestricted, and so is a singlet where that lowers it. Each species has the spin that is lowest in ωB97M-V, which is the main method. ωB97M(2) is a double hybrid. Its second-order term can fail badly for a partly filled d shell, above all in the first row.", "CCSD(T)": "On restricted Hartree–Fock orbitals, in x2c-TZVPPall, plus MP2's change on going to x2c-QZVPPall with added diffuse functions. Hf to Hg instead have cc-pwCVTZ-PP and cc-pwCVQZ-PP, with core potentials. The valence is correlated, with any shells just under it, and the rest is frozen. It isn't extrapolated to a complete basis.", "thermal_terms": "An ideal gas at 1 bar, of rigid rotors with PBE0-D3(BJ)'s unscaled harmonic vibrations. The entropy of modes under about 100 cm⁻¹ is damped by Grimme's formula. Only one conformer counts, so entropies and free energies of floppy molecules are rough. All the methods share these terms, and the spin–orbit shift.", "charges_and_bond_orders": "Intrinsic charges and spin populations come from the DFT code's own form of intrinsic atomic orbitals, and bond orders are Wiberg–Mayer indices in similar orbitals.", "spin_orbit_coupling": "Its shift is that of self-consistent two-component PBE0, in a triple-zeta basis with spin–orbit core potentials on heavy atoms. A light degenerate radical has its first-order lowering instead, and a free F, Cl or Br atom has its hydride's shift plus that lowering (an atom's from the DFT code's built-in PBE atom)."}, "check_against_measurements": "This reaction counts as unchecked, as the check had too few cases like it. On 30 measured transition metals' bond enthalpies (nearly all to F, Cl or methyl, and none of them to Zr or Hf), ωB97M-V is off by a mean of 18 kJ/mol (4.8%), and passes the marks that were set beforehand.", "check_of_the_search": "Of 139 random reactions that were searched again, with 2.5 times the effort and other random starts, 0 of 263 species and 2 of 32 saddles came out over 4 kJ/mol lower. The largest fall in a barrier was 41 kJ/mol (13%). The reaction enthalpies moved by a mean of 0.1 kJ/mol (0.04%). That leaves out 1 whose repeat hadn't ended.", "products_less_reactants": {"enthalpy_at_298_K_kJ_per_mol": {"ωB97M-V": 399.5, "PBE0-D3(BJ)": 378.7, "r²SCAN-D4": 374.4, "ωB97M(2)": 386.0, "CCSD(T)": 385.1}, "agreement": "The 5 values agree on its sign. They span 25 kJ/mol, or 6% of ωB97M-V's.", "its_parts_kJ_per_mol": {"ωB97M-V electronic energy": 409.6, "spin–orbit shift": 0.1, "PBE0-D3(BJ) zero-point energy": -13.6, "heating to 298 K": 3.5}, "PBE0-D3(BJ)_entropy_at_298_K_J_per_mol_K": 163, "ωB97M-V_Gibbs_energy_at_1_bar_kJ_per_mol": {"298 K": 351, "500 K": 317, "700 K": 284}, "D3(BJ)_dispersion's_part_of_PBE0's_value_kJ_per_mol": 3.3}, "the_broken_bond_in_PBE0-D3(BJ)": {"ligand": "NH2", "distances_Å": {"La–N": 2.278}, "bond_order": 1.04, "relaxed_force_constant_N_per_m": 187, "ligand's_intrinsic_charge_e": -0.41, "ligand's_Bader_charge_e": -0.69, "electronic_energy_to_part_the_unrelaxed_fragments_kJ_per_mol": 394, "their_relaxation_afterwards_kJ_per_mol": {"the rest": -6, "the ligand": -1}}, "ceilings_on_the_rate": {"method": "A rough ceiling, as no path was searched: the equilibrium constant, times the rate at which the two products would rejoin if every collision of hard spheres 5 Å across did so, and at most kT/h. A barrier to rejoining, a change of spin or the need to line up makes the real rate lower, perhaps by powers of ten. It's the forward rate alone, in the high-pressure limit, so a small molecule at a reactor's pressure can be far slower, and a surface far faster. The rates aren't checked against measurements, and an error of 10 kJ/mol changes one 8-fold at 300 °C. The methods share their entropies, whose error can be tenfold too, and isn't in the spread.", "200 °C": {"log10_of_the_rate_per_s": {"ωB97M-V": -25.5, "PBE0-D3(BJ)": -23.2, "r²SCAN-D4": -22.7, "ωB97M(2)": -24.0, "CCSD(T)": -23.9}, "spread_across_methods_in_powers_of_ten": 2.8, "in_ωB97M-V": {"set_by": "the products' parting", "ΔH_kJ_per_mol": 398, "log10_of_the_prefactor_of_exp(−ΔH/RT)_per_s": 18.4}}, "300 °C": {"log10_of_the_rate_per_s": {"ωB97M-V": -17.8, "PBE0-D3(BJ)": -15.9, "r²SCAN-D4": -15.6, "ωB97M(2)": -16.6, "CCSD(T)": -16.5}, "spread_across_methods_in_powers_of_ten": 2.3, "in_ωB97M-V": {"set_by": "the products' parting", "ΔH_kJ_per_mol": 397, "log10_of_the_prefactor_of_exp(−ΔH/RT)_per_s": 18.3}}, "400 °C": {"log10_of_the_rate_per_s": {"ωB97M-V": -12.5, "PBE0-D3(BJ)": -10.9, "r²SCAN-D4": -10.5, "ωB97M(2)": -11.4, "CCSD(T)": -11.4}, "spread_across_methods_in_powers_of_ten": 1.9, "in_ωB97M-V": {"set_by": "the products' parting", "ΔH_kJ_per_mol": 395, "log10_of_the_prefactor_of_exp(−ΔH/RT)_per_s": 18.2}}}, "species": [{"species": "La(NH2)3", "name": "triamidolanthanum", "formula": "H6LaN3", "spin": "singlet", "starts_relaxed": {"by the learned potential": 32, "by DFT, until clearly higher": 1}, "in_PBE0-D3(BJ)": {"bonds_to_the_centre": [{"ligand": "NH2", "count": 3, "distances_Å": {"La–N": 2.278}, "bond_order": 1.04, "relaxed_force_constant_N_per_m": 187, "ligand's_intrinsic_charge_e": -0.41}], "angles_degrees": {"N–La–N": [120]}, "centre's_charge_e": {"intrinsic": 1.23, "Bader": 2.08}, "dipole_moment_D": 0.06, "highest_filled_level_eV": -6.14, "orbital_gap_eV": 5.07, "zero_point_energy_kJ_per_mol": 186.2, "entropy_at_298_K_J_per_mol_K": 363, "strongest_harmonic_infrared_bands_[cm⁻¹,km/mol]": [[395, 1], [486, 1091], [1542, 64], [3511, 4], [3600, 4]], "atoms_Å": "La 0.000 0.000 0.000; N 1.682 0.521 -1.446; H 1.592 0.906 -2.380; H 2.678 0.409 -1.290; N 0.486 -0.847 2.058; H -0.170 -1.103 2.788; H 1.407 -1.040 2.438; N -2.167 0.363 -0.598; H -2.506 0.744 -1.475; H -2.995 0.185 -0.039"}}, {"species": "La(NH2)2", "name": "diamidolanthanum", "formula": "H4LaN2", "spin": "doublet", "⟨S²⟩_in_ωB97M-V": 0.75, "starts_relaxed": {"by the learned potential": 32, "by DFT, until clearly higher": 5}, "in_PBE0-D3(BJ)": {"bonds_to_the_centre": [{"ligand": "NH2", "count": 2, "distances_Å": {"La–N": 2.215}, "bond_order": 1.18, "relaxed_force_constant_N_per_m": 219, "ligand's_intrinsic_charge_e": -0.33}], "angles_degrees": {"N–La–N": [113]}, "centre's_charge_e": {"intrinsic": 0.65, "Bader": 1.33}, "centre's_intrinsic_spin_population": 1.01, "dipole_moment_D": 0.42, "highest_filled_level_eV": -3.41, "orbital_gap_eV": 2.0, "zero_point_energy_kJ_per_mol": 122.2, "entropy_at_298_K_J_per_mol_K": 332, "strongest_harmonic_infrared_bands_[cm⁻¹,km/mol]": [[461, 104], [499, 124], [525, 85], [1532, 86], [3506, 47]], "atoms_Å": "La 0.000 0.000 0.000; N 1.460 -1.268 1.081; H 2.469 -1.229 0.976; H 1.270 -1.991 1.766; N -2.097 -0.448 0.555; H -2.433 -1.140 1.215; H -2.920 0.016 0.181"}}, {"species": "NH2", "name": "aminyl radical", "formula": "H2N", "smiles": "[NH2]", "spin": "doublet", "⟨S²⟩_in_ωB97M-V": 0.753}], "run_times": ["search over shapes, conformers and spins, with the learned potential OrbMol-v2, 3 runs (3 to 10 atoms): 13 to 56 s each on 4 vCPUs (AMD EPYC).", "PBE0-D3(BJ) relaxations and vibrations, in the DFT code, 3 runs (3 to 10 atoms): 11 to 1,027 s each on 4 vCPUs (AMD EPYC).", "single points in four functionals, with PBE0's charges and bond orders, in the DFT code, 3 runs (3 to 10 atoms): 13 to 266 s each on 4 vCPUs (AMD EPYC).", "PBE0 single points without and with spin–orbit coupling, in the DFT code, 3 runs (3 to 10 atoms): 6 to 42 s each on 4 vCPUs (AMD EPYC).", "CCSD(T) in a triple-zeta basis, and MP2 in a quadruple-zeta one, in the DFT code (10 atoms): 52 s on 16 vCPUs (AMD EPYC).", "CCSD(T) in a triple-zeta basis, and MP2 in a quadruple-zeta one, in the DFT code (7 atoms): 163 s on 8 vCPUs (AMD EPYC).", "CCSD(T) in a triple-zeta basis, and MP2 in a quadruple-zeta one, in the DFT code (3 atoms): 6 s on 4 vCPUs (AMD EPYC).", "PBE0-D3(BJ) single points of the two unrelaxed fragments, in the DFT code (7 atoms): 21 s on 4 vCPUs (AMD EPYC)."]}